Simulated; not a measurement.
{"formula": "Cd4TeSe3", "space_group": "P-43m", "property": "Seebeck coefficient against doping and temperature", "of": {"carriers": "electrons"}, "method": {"name": "Boltzmann equation at a constant relaxation time, on HSE06's bands with spin–orbit coupling, as our own script fitted them to its levels and r²SCAN's", "program": "The DFT code and BoltzTraP2 26.3.1", "known_error": "In our tests on 16 doped crystals with gaps under 1 eV in r²SCAN, it missed 66 measured coefficients by 20 μV/K in the median, and nine in ten by under 70."}, "notes": ["BoltzTraP2 interpolated the bands from 61 k-points that symmetry leaves distinct, and misses further points near the edges by about 1 meV.", "Each mass is that of one parabolic band with as many electrons and the same conductivity or Seebeck coefficient.", "While one sign of carrier conducts, the coefficient depends on how the relaxation time changes with energy, and not on its length. The second set of values has scattering in proportion to the density of states, which in doped crystals missed measurements by more, nearly always falling short, and sometimes had the wrong sign.", "The highest power factor is sought among the dopings of 10¹⁷ to 10²¹ per cm³ that give the coefficient the carriers' own sign, and leave the Fermi level within 0.5 eV of the gap.", "Doping only moves the Fermi level in the static crystal's bands, which is crude at 10²¹ per cm³. Phonon drag and polarons are left out, and whether the crystal can be so doped or so heated isn't calculated.", "The remaining notes are on the crystal's structure and ground state.", "Without spin–orbit coupling, a narrow gap in r²SCAN+rVV10 of a compound of Sb, Te, Hg or Tl can be too wide as well as too narrow.", "With spin–orbit coupling a gap in r²SCAN+rVV10 is usually too narrow, so it needn't be nearer the real one than the gap without."], "caution": "Some of these results are doubtful; see the notes after them.", "structure": {"cell": {"a": 6.206}, "sites": [["Cd", "4e", 0.2589, 0.2589, 0.2589], ["Te", "1a", 0, 0, 0], ["Se", "3c", 0, 0.5, 0.5]], "relaxed_in": "r²SCAN+rVV10", "starting_structure": "an ordered model of a disordered alloy, made by putting other elements into a structure from the Materials Project or the Crystallography Open Database and relaxing it with the learned potential PET-OMat"}, "values": {"net_doping_per_cm3": [1e+18, 1e+19, 1e+20, 1e+21], "seebeck_coefficient_microvolt_per_K": {"300 K": [-213, -71, null, null], "600 K": [-302, -131, null, null], "900 K": [-360, -177, null, null]}, "seebeck_coefficient_with_scattering_by_density_of_states_microvolt_per_K": {"300 K": [-163, -38, null, null], "600 K": [-245, -81, null, null], "900 K": [-296, -118, null, null]}, "conductivity_over_relaxation_time_1e18_per_ohm_m_s": {"300 K": [0.24, 2.2, null, null], "600 K": [0.22, 2.0, null, null], "900 K": [0.21, 1.9, null, null]}, "undoped_seebeck_coefficient_microvolt_per_K": {"900 K": -478}, "undoped_seebeck_coefficient_with_scattering_by_density_of_states_microvolt_per_K": {"900 K": -668}, "undoped_conductivity_over_relaxation_time_1e18_per_ohm_m_s": {"900 K": 0.0028}, "undoped_carriers_of_each_sign_per_cm3": {"900 K": 1.2e+16}, "fermi_level_above_the_conduction_band_bottom_eV": {"300 K": [0.01, 0.14, null, null], "600 K": [-0.05, 0.12, null, null], "900 K": [-0.13, 0.09, null, null]}, "conductivity_mass_in_electron_masses": {"300 K": [0.12, 0.13, null, null], "600 K": [0.13, 0.14, null, null], "900 K": [0.14, 0.15, null, null]}, "seebeck_mass_in_electron_masses": {"300 K": [0.11, 0.11, null, null], "600 K": [0.11, 0.12, null, null], "900 K": [0.12, 0.12, null, null]}, "highest_power_factor_over_relaxation_time_1e10_W_per_m_K2_s": {"300 K": 1.3, "600 K": 3.5, "900 K": 6.3}, "doping_at_that_power_factor_per_cm3": {"300 K": 3e+18, "600 K": 9e+18, "900 K": 2e+19}, "seebeck_coefficient_at_that_power_factor_microvolt_per_K": {"300 K": -136, "600 K": -136, "900 K": -135}, "gap_of_these_bands_eV": 1.21}, "ground_state": {"method": "r²SCAN+rVV10", "program": "dft", "energy_above_hull_meV_per_atom": 11, "magnetic_order": "none"}, "notes_on_the_results": {"notes": ["The bands are r²SCAN's, corrected by a fit to HSE06's own levels at 34 k-points. Near the edges the fit misses a point that is left out of it by about 1 meV, on average.", "The bands have a gap of 1.21 eV, against a gap of 0.82 eV in r²SCAN with spin–orbit coupling.", "Within 0.3 eV of their bottom, the conduction bands have minima at Γ (one valley).", "The undoped values hang on the gap, and the coefficient above all on the assumption that electrons and holes have the same relaxation time. At 900 K they hold only for a perfect crystal, since a real one's defects can outnumber so few carriers. At 300 and 600 K the gap is too wide for the sums to give them.", "A null Seebeck coefficient at one doping is where the Fermi level would lie over 0.5 eV beyond the gap, which wasn't calculated."]}, "run_times": {"this_property": ["r²SCAN single point, 2 runs (8 atoms): 8 s (54 k-points) and 12 s (256 k-points) on 4 vCPUs (AMD EPYC).", "r²SCAN single point with band energies, 2 runs (8 atoms, 5×5×5 k-mesh): 9 s (bands at 2 k-points) and 17 s (bands at 36 k-points) on 4 vCPUs (AMD EPYC).", "r²SCAN+SOC single point with band energies, 4 runs (8 atoms, 5×5×5 k-mesh): from 12 s (bands at 8 k-points) to 30 s (bands at 44 k-points) on 16 vCPUs, summing to 75 s.", "r²SCAN+SOC single point with band energies (8 atoms, 5×5×5 k-mesh, bands at 4 k-points): 21 s on 4 vCPUs (AMD EPYC).", "Gaussian-process model of a hybrid's correction to the bands, 3 runs: 1 s each on 4 vCPUs (AMD EPYC), summing to 3 s.", "HSE06+SOC single point with band energies, 3 runs (8 atoms, 3×3×3 k-mesh, light settings): from 2.4 min (bands at 9 k-points) to 4.0 min (bands at 12 k-points) on 16 vCPUs (AMD EPYC), summing to 9.3 min.", "BoltzTraP2, band interpolation and Boltzmann transport (8 atoms, 12 bands, 61 irreducible k-points): 9 s on 4 vCPUs (AMD EPYC).", "BoltzTraP2, band interpolation and search for valleys (8 atoms, 12 bands, 61 irreducible k-points): 6 s on 4 vCPUs (AMD EPYC).", "Together these used 2.9 vCPU-hours."]}}